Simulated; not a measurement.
{"formula": "RhO2", "space_group": "P4_2/mnm", "property": "magnetic ground state among collinear orders", "method": {"name": "r²SCAN", "program": "dft", "known_error": "On oxides and halides that come out as metals without a U in our tests, it told rightly whether a magnet has a net moment or is an antiferromagnet in 25 of 44, and gave moments to 32 of 38 that have no magnetic order."}, "notes": ["The moments are spins alone, and a site's is that within a sphere whose radius is about 0.4 of its atom's shortest bond. That holds only a third to three quarters of a 4d or 5d ion's spin.", "The polarisation is averaged over about 0.1 eV.", "Without a U, r²SCAN can turn an insulating oxide or halide with moments into a metal.", "r²SCAN can give a metal moments that are too large, or that the real one lacks, and can choose the wrong order."], "caution": "Some of these results are doubtful; see the notes after them.", "values": {"magnetic_order": "ferromagnetic", "kind_of_order_is_decided_in_this_method": false, "net_moment_μB_per_formula_unit": 0.71, "magnetisation_T": 0.26, "site_moments_μB": {"Rh": 0.32, "O": 0.15}, "spin_polarisation_at_fermi_level_percent": 21, "list_of_orders": [{"order": "parallel spins", "energy_meV_per_magnetic_atom": 0}, {"order": "spins opposed in none of the Rh–Rh pairs at 3.09 Å, half at 3.53 Å and half at 4.49 Å", "energy_meV_per_magnetic_atom": 0.9}, {"order": "spins opposed in all of the Rh–Rh pairs at 3.09 Å, half at 3.53 Å and all at 4.49 Å (0.2 μB on Rh)", "energy_meV_per_magnetic_atom": 6.6}, {"order": "spins opposed in all of the Rh–Rh pairs at 3.09 Å, half at 3.53 Å and none at 4.49 Å (0.2 μB on Rh)", "energy_meV_per_magnetic_atom": 7.6}]}, "structure": {"cell": {"a": 4.495, "c": 3.089}, "sites": [["Rh", "2a", 0, 0, 0], ["O", "4f", 0.3063, 0.3063, 0]], "relaxed_in": "r²SCAN", "starting_structure": "a measured one from the Crystallography Open Database"}, "ground_state": {"method": "r²SCAN", "program": "dft", "energy_above_hull_meV_per_atom": 0}, "notes_on_the_results": {"notes": ["By their coarse meshes of k-points, the list's energies can be several meV off.", "The magnetic order is undecided, since the lowest states are too close to rank with confidence. One of them has opposed spins and no net moment, and the values are for another.", "This is the lowest state found from eight collinear starts. The list's distances and energies, per Rh, are from rougher runs with fewer k-points, on the structure relaxed from parallel spins. With the full k-points, and relaxed only where that promised a gain, the best other state lies 0.4 meV per Rh higher. The list leaves out the state without moments, which lies at +8.7.", "The ground state leaves out spin–orbit coupling, which is strong on Rh, and can change or remove the moments, and with them the order and any gap."]}}